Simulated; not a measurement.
{"formula": "LaMg2Au2Sn2", "space_group": "R-3m", "property": "optical response and colour of a metal", "method": {"name": "r²SCAN", "program": "dft", "known_error": "In our tests on 21 metals, its reflectance near 633 nm missed the measured one by 4 percentage points in the median, but by 19 to 28 in copper, TiN and AuAl₂, and in an earlier test by 38 in VN."}, "notes": ["The spectrum is that of independent particles, without local fields or spin–orbit coupling. The free electrons' damping isn't calculated, but taken as 0.1 eV. The transitions between bands are smeared by 0.1 eV, and their lifetimes, which would smooth peaks and dips, are left out.", "A reflectance is a flat surface's at normal incidence, and the colour is that of its mirror reflection in daylight. They and ε are means over polarisations. The film is free-standing and has that mean ε, and the sunlight is AM1.5G. The sphere is far smaller than the wavelength, and a value for a range is a mean over photon energy.", "r²SCAN puts the filled d bands of Au too high, so any transitions from them begin too low, in a true metal by some tenths of an eV. r²SCAN misplaces the f levels of La, so the transitions from or to them are unreliable.", "The lowest plasmon is taken as the first energy at which ε₁ rises through zero with an ε₂ under 2, or under 5 if that zero is sharp. The strongest peak of energy loss can lie far higher. Over 8 eV ε₁ often grazes zero, so the plasmon can be many eV wide, and another zero could have counted. Its energy hasn't been tested against measurement."], "values": {"unscreened_plasma_energy_of_free_electrons_eV": 4.26, "polarisation_of_plasmon_and_onset": "none, as they are those of the mean ε", "lowest_plasmon_eV": 12.86, "interband_onset_eV": null, "reflectance_percent": {"450 nm": 54, "550 nm": 52, "633 nm": 51, "650 nm": 51}, "permittivity_at_633_nm": {"ε1": 7.7, "ε2": 23}, "interband_ε2": {"0.5 eV": 16, "0.75 eV": 13, "1 eV": 11, "1.25 eV": 14, "1.5 eV": 18, "2 eV": 22, "3 eV": 19, "5 eV": 6.0}, "colour_CIELAB": {"L*": 77, "a*": 0, "b*": -2, "C*": 2}, "sunlight_absorbed_by_an_opaque_piece_percent": 48, "daylight_through_a_10_nm_film_percent": 20, "width_of_hyperbolic_range_eV": 0.0, "absorption_of_a_small_sphere_in_water_um2_per_um3": {"400 to 700 nm": 11, "700 to 1350 nm": 5.4}, "mean_interband_ε2_from_800_to_2500_nm": 14}, "structure": {"cell": {"a": 4.603, "c": 26.156}, "sites": [["La", "3a", 0, 0, 0], ["Mg", "6c", 0, 0, 0.1388], ["Au", "6c", 0, 0, 0.4424], ["Sn", "6c", 0, 0, 0.2597]], "relaxed_in": "r²SCAN", "starting_structure": "a calculated one from the Alexandria database"}, "ground_state": {"method": "r²SCAN", "program": "dft", "energy_above_hull_meV_per_atom": 51, "magnetic_order": "none"}, "notes_on_the_results": {"notes": ["The free electrons' plasma energy is 4.26 eV (4.3 across c and 4.2 along c). The mean ε₁ first rises through zero at 0.97 eV, but with an ε₂ of 13 that is too damped to count as a plasmon. The lowest zero that is sharp, or has little loss, is the plasmon at 12.86 eV.", "Up to 8 eV, the mean ε₂ of the transitions between bands has local peaks of 23 at 1.9 eV and 3.2 at 7.2 eV. It is already over 1 at 0.3 eV, the lowest energy that is looked at, so no onset is given. A clear window, in which it stays under 1 just above the plasmon, is looked for only where the plasmon lies under 5 eV.", "At 633 nm, depending on the polarisation, it reflects 54% across c and 45% along c, a contrast of 9 points.", "Between 0.5 and 5 eV, a small sphere of it in water absorbs with its most prominent peak at 0.96 eV, where its cross-section for each volume is 7.7 μm² per μm³ and ε is 0.09 + 8.8i for the polarisation that absorbs most. By 5 eV that cross-section has risen further, to 82. The sphere's plasmon needs ε₁ near −3.5 and a small ε₂.", "From 2.77 eV to 2.93 eV, ε₁ is negative for one polarisation and positive for another. But to count as hyperbolic it has to be larger in size than ε₂ in both, and no such range is 0.05 eV wide. Within that stretch it comes nearest at 2.84 eV, where ε is −1.5 + 22i across c and 1.5 + 20i along c."]}, "run_times": {"this_property": ["r²SCAN single point with independent-particle optics (7 atoms, 400 k-points, 107 bands, k·p interpolation between the k-points): 36 s on 4 vCPUs (AMD EPYC)."]}}